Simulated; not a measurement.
{"formula": "W3Te4Se2", "space_group": "P3m1", "property": "piezoelectric response", "method": {"name": "r²SCAN+rVV10, from the Berry phases and stresses of strained cells, the Born charges and the vibrations at Γ, at 0 K, with the response to a field in r²SCAN", "program": "dft", "known_error": "In our tests of r²SCAN on three crystals like wurtzite, d₃₃ was 2 to 20% from the measured one, and a soft crystal's coefficients, or those whose electrons' and atoms' parts largely cancel, can be much further off."}, "notes": ["The coefficients are the independent ones of one domain, in Voigt's notation, with x along a and y in the plane of a and b. e is for a held strain, and d for a free crystal. Both change sign in the inverted crystal.", "The values leave out spin–orbit coupling.", "The remaining notes are on the crystal's structure and ground state.", "The ground state's two gaps alone don't show whether spin–orbit coupling has inverted the bands.", "With spin–orbit coupling a gap in r²SCAN+rVV10 is usually too narrow, unless the bands are inverted, so it needn't be nearer the real one than the gap without."], "caution": "Some of these results are doubtful; see the notes after them.", "structure": {"cell": {"a": 3.451, "c": 21.485}, "sites": [["W", "1a", 0, 0, 0], ["W", "1a", 0, 0, 0.348], ["W", "1b", "1/3", "2/3", 0.6652], ["Te", "1a", 0, 0, 0.5798], ["Te", "1a", 0, 0, 0.7506], ["Te", "1b", "1/3", "2/3", 0.0853], ["Te", "1b", "1/3", "2/3", 0.9146], ["Se", "1b", "1/3", "2/3", 0.2729], ["Se", "1b", "1/3", "2/3", 0.4232]], "relaxed_in": "r²SCAN+rVV10", "starting_structure": "a calculated one from the Alexandria database"}, "values": {"largest_longitudinal_e_C_per_m2": null, "largest_longitudinal_d_pC_per_N": null, "largest_shear_d_pC_per_N": null, "size_of_hydrostatic_d_pC_per_N": null, "largest_longitudinal_g_mV_m_per_N": null, "largest_thickness_coupling_k2_percent": null, "largest_shear_thickness_coupling_k2_percent": null, "largest_clamped_film_e31f_C_per_m2": null, "largest_harvesting_figure_GPa": null, "e_C_per_m2": null, "d_pC_per_N": null}, "ground_state": {"method": "r²SCAN+rVV10", "program": "dft", "energy_above_hull_meV_per_atom": 61, "magnetic_order": "none"}, "notes_on_the_results": {"notes": ["Those differ slightly, which adds to the error of any difference between the runs, and can by itself fail a check.", "No reliable coefficients were found. With the atoms free, the lowest eigenvalue of the elastic constants, which counts a shear's constant twice, is −142.7 GPa, and still −12.5 GPa with the vibrations and strains stiffened by their likely error, so in this method the structure is mechanically unstable. The lowest eigenvalue belongs to the strain ε₄, with x along a and y in the plane of a and b. What the strained cells gave in r²SCAN+rVV10 follows. Those numbers are for a cell that is held in this shape, and don't count as results. Elastic constants, with the atoms free and no field: C₁₁ = 156, C₁₂ = 28.3, C₁₃ = 8.7, C₃₃ = 40.4, C₄₄ = −71.4 and C₁₄ = −0.6 GPa. Piezoelectric stress coefficients, with x along a and y in the plane of a and b: e₁₅ = 0.02, e₂₂ = −0.12, e₃₁ = 0.00 and e₃₃ = 0.01 C/m².", "The lowest vibration at Γ, at 6 cm⁻¹, is too near zero to tell whether the crystal would distort.", "The remaining notes are on the crystal's structure and ground state.", "In r²SCAN+rVV10, a gap as narrow as this crystal's is often half the real one, or less."]}, "run_times": {"this_property": ["r²SCAN+rVV10 finite-difference Γ-point phonons with their ground state (9 atoms, 225 k-points): 4.3 min on 16 vCPUs (Intel Xeon).", "r²SCAN DFPT permittivity and Born charges with their ground state (9 atoms, 225 k-points, further k-points of its own for the field's response): 70 s on 16 vCPUs (AMD EPYC).", "r²SCAN+rVV10 single point with Berry-phase polarisation, 4 runs (9 atoms, 507 k-points): 8 to 41 s each on 16 vCPUs, summing to 96 s.", "r²SCAN+rVV10 single point with Berry-phase polarisation (9 atoms, 507 k-points): 91 s on 16 vCPUs (AMD EPYC).", "Together these used 2.3 vCPU-hours."]}}